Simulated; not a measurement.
{"formula": "Tl2TeBr6", "space_group": "P4/mnc", "property": "band gap under pressure", "method": {"name": "r²SCAN+rVV10, from cells of slightly less and more volume with the shape and atoms relaxed, at 0 K", "program": "dft", "known_error": "In our tests of r²SCAN on nine mostly stiff crystals without moments, the gap's dE/d ln V was on average 1.0 eV from the measured one and its dE/dP 7 meV per GPa, though a soft crystal's error per GPa can be many times that."}, "notes": ["The slopes leave out spin–orbit coupling, which can change them.", "The remaining notes are on the crystal's structure and ground state.", "Without spin–orbit coupling, the gap in r²SCAN+rVV10 of a halide of Tl or Pb is typically about 10% too narrow.", "With spin–orbit coupling a gap in r²SCAN+rVV10 is usually too narrow, so it needn't be nearer the real one than the gap without."], "caution": "Some of these results are doubtful; see the notes after them.", "values": {"gap_slope_with_pressure_meV_per_GPa": -88.6, "gap_slope_with_log_volume_eV": 1.82, "least_direct_gap_slope_with_log_volume_eV": 1.38, "hydrostatic_bulk_modulus_GPa": 20.6}, "structure": {"cell": {"a": 7.28, "c": 10.987}, "sites": [["Tl", "4d", 0, 0.5, 0.25], ["Te", "2a", 0, 0, 0], ["Br", "4e", 0, 0, 0.2476], ["Br", "8h", 0.2052, 0.3097, 0]], "relaxed_in": "r²SCAN+rVV10", "starting_structure": "a measured one from the Crystallography Open Database"}, "ground_state": {"method": "r²SCAN+rVV10", "program": "dft", "energy_above_hull_meV_per_atom": 0, "band_gap_eV": 2.21, "band_gap_with_spin_orbit_eV": 2.04, "magnetic_order": "none"}, "notes_on_the_results": {"notes": ["With 2% less and more volume (steps of 0.02 in ln V), and the shape and atoms relaxed, the pressure changes by +0.44 and −0.38 GPa, which is a bulk modulus of 20.6 GPa. Each 1% of volume changes a by 0.36% and c by 0.28%.", "The r²SCAN+rVV10 gap changes by −36 meV when squeezed and by +37 meV when stretched, so dE/d ln V is 1.82 eV and dE/dP is −88.6 meV per GPa.", "The least direct gap changes by −28 meV when squeezed and by +27 meV when stretched, so its dE/d ln V is 1.38 eV and its dE/dP is −66.9 meV per GPa.", "A small strain leads to a lower energy, so the structure may be unstable, and these results are for it with its symmetry kept."]}, "run_times": {"this_property": ["r²SCAN+rVV10 relaxation in a fixed cell, 7 runs (18 atoms, 64 k-points): from 9 s (1 step) to 19 s (4 steps) on 16 vCPUs (AMD EPYC), summing to 96 s.", "r²SCAN+rVV10 single point with band energies, 3 runs (18 atoms, bands at 21 k-points): from 7 s (16 k-points) to 10 s (36 k-points) on 16 vCPUs (AMD EPYC), summing to 26 s.", "Together these used 33 vCPU-minutes."]}}